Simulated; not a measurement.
{"formula": "Ca5TiN4F2", "space_group": "Amm2", "property": "Pockels effect", "method": {"name": "r²SCAN perturbation theory for χ⁽²⁾, the Raman tensors, the Born charges and the vibrations at Γ, in a clamped cell at 0 K and at low optical frequency", "program": "The DFT code, with our own scripts for combining those by Veithen, Gonze and Ghosez's formula", "known_error": "In our tests on ten bulk crystals with gaps over 1.5 eV in r²SCAN, a main entry was typically 16% from the measured one and 0.6 to 1.3 times it, but three or four times off against films of AlN and GaN, and other entries were rougher."}, "notes": ["r is in Voigt's notation, with x, y and z along a, b and c. Symmetry gives the entries that aren't listed, and all change sign in the inverted crystal.", "Each largest value is over all polarisations of the light and directions of the field. The field's sense, which isn't given, is the one that makes r positive, and its parts' signs follow that.", "A field E changes the refractive index n by −n³rE/2.", "The remaining notes are on the crystal's structure and ground state.", "The gap in r²SCAN is typically 20 to 30% too narrow, by our tests."], "structure": {"cell": {"a": 6.901, "b": 9.492, "c": 5.704}, "sites": [["Ca", "2a", 0, 0, 0], ["Ca", "8f", 0.2797, 0.1834, 0.4859], ["Ti", "2b", 0.5, 0, 0.0089], ["N", "4c", 0.2716, 0, 0.2116], ["N", "4e", 0.5, 0.1626, 0.8038], ["F", "4d", 0, 0.1962, 0.7547]], "relaxed_in": "r²SCAN", "starting_structure": "a calculated one from the Alexandria database"}, "values": {"largest_r_pm_per_V": 4.71, "largest_n3r_pm_per_V": 47.9, "largest_n3r_over_the_permittivity_along_the_field_pm_per_V": 4.14, "of_the_largest_r": {"light_polarised": "at θ = 73° from z and φ = 90° from x", "field": "at θ = 30° from z and φ = 90° from x", "electrons_part_pm_per_V": 2.32, "ions_part_pm_per_V": 2.39, "clamped_permittivity_along_the_field": 11.8, "vibrations_that_give_most": [{"frequency_cm-1": 153, "part_pm_per_V": 0.82, "kinetic_energy": "85% on F and 12% on Ca"}, {"frequency_cm-1": 280, "part_pm_per_V": 0.79, "kinetic_energy": "40% on Ti, 39% on Ca and 15% on N"}, {"frequency_cm-1": 279, "part_pm_per_V": 0.38, "kinetic_energy": "45% on Ca, 21% on N, 20% on F and 14% on Ti"}]}, "of_the_largest_n3r": {"light_polarised": "along b", "field": "along c", "refractive_index": 2.168, "r_pm_per_V": 4.7, "electrons_part_pm_per_V": 2.24, "ions_part_pm_per_V": 2.46, "vibrations_that_give_most": [{"frequency_cm-1": 280, "part_pm_per_V": 1.07, "kinetic_energy": "40% on Ti, 39% on Ca and 15% on N"}, {"frequency_cm-1": 153, "part_pm_per_V": 1.02, "kinetic_energy": "85% on F and 12% on Ca"}]}, "r_pm_per_V": {"r23": 4.7, "r42": 4.26, "r33": -2.71, "r51": -2.53, "r13": -1.67}, "electrons_parts_pm_per_V": {"r23": 2.24, "r42": 2.28, "r33": -1.15, "r51": -1.72, "r13": -1.82}, "ions_parts_pm_per_V": {"r23": 2.46, "r42": 1.98, "r33": -1.55, "r51": -0.82, "r13": 0.15}, "refractive_indices_for_light_polarised": {"along a": 2.086, "along b": 2.168, "along c": 2.147}}, "ground_state": {"method": "r²SCAN", "program": "dft", "energy_above_hull_meV_per_atom": 106, "magnetic_order": "none"}, "notes_on_the_results": {"notes": ["The electrons' response keeps r²SCAN's own gap, which is about 2.2 eV on its k-mesh, though a mesh can miss the band edges. The cell is clamped, as above its acoustic resonances, so the part that a piezoelectric strain adds is left out.", "The ratio of n³r to the clamped permittivity along the field is largest for about the same light and field as n³r. That permittivity is 11.6."]}, "run_times": {"this_property": ["r²SCAN DFPT Raman tensors and χ⁽²⁾ with their ground state (12 atoms, 4×4×4 k-mesh, further k-points of its own for the field's response): 82 s on 16 vCPUs (Intel Xeon).", "r²SCAN DFPT Γ-point phonons, permittivity and Born charges with their ground state (12 atoms, 96 k-points, further k-points of its own for the field's response): 41 s on 16 vCPUs (Intel Xeon).", "Together these used 33 vCPU-minutes."]}}